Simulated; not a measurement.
{"formula": "CuAg14Ge", "space_group": "Amm2", "property": "orbital make-up of the electronic states", "method": {"name": "r²SCAN, with Löwdin's projections of the states", "program": "our DFT code", "known_error": "In our tests on 61 crystals, our DFT code and VASP agreed within 0.05 eV on a centre and 1 point on a share nine times in ten, but another choice of orbitals often changes a share by 10 to 60% of itself, and typically moves a centre by 0.1 eV, or by 0.3 for an early metal's d and 0.7 for a metal's p."}, "notes": ["Our DFT code projects the states on free atoms' orbitals, made orthogonal by Löwdin's method, and our own script averages over energy, so counts and shares are approximate.", "A shell's centre is the mean energy of the middle 80% of its filled states, over all its element's atoms, and its marks are the means around their 10% and 90% points. Its count includes its share of the bonds, so a formally empty shell has one too.", "Energies are from the Fermi level, and states are counted down to −12 eV, or −17 for Ge 4s and Ge 4p. A shell may have gaps between its marks, so its centre is a mean and needn't be a level. Weight in a distant band can pull a mark far out, and the centre too.", "Densities of states are of both spins, and are converged to about 5%, except beside narrow peaks and in dips. Those at the Fermi level are averaged over about 0.1 eV, so beside a steep edge they take in its tail."], "caution": "Some of these results are doubtful; see the notes after them.", "values": {"filled_shells": {"Cu 3d": {"electrons_per_atom": 9.8, "centre_eV": -2.46, "lower_mark_eV": -3.6, "upper_mark_eV": -2.0}, "Ag 4d": {"electrons_per_atom": 9.9, "centre_eV": -4.85, "lower_mark_eV": -6.3, "upper_mark_eV": -3.5}, "Ge 4s": {"electrons_per_atom": 1.7, "centre_eV": -8.34, "lower_mark_eV": -10.1, "upper_mark_eV": -2.0}, "Ge 4p": {"electrons_per_atom": 3.2, "centre_eV": -3.43, "lower_mark_eV": -6.5, "upper_mark_eV": -0.6}}, "states_at_the_fermi_level_per_eV_per_atom": 0.31, "mean_states_per_eV_per_atom_in_ranges_from_the_fermi_level": {"−1.5 to 0 eV": 0.27, "−0.3 to 0 eV": 0.28, "0 to 0.3 eV": 0.3, "0 to 1.5 eV": 0.27}, "shares_at_the_fermi_level_percent": {"Ag 4d": 13, "Ge 4p": 13, "Cu 3d": 2, "Ge 4s": 2, "the rest": 70}, "states_at_the_fermi_level_per_eV_per_atom_of_its_element": {"Cu 3d": 0.1, "Ag 4d": 0.047, "Ge 4s": 0.1, "Ge 4p": 0.66}}, "structure": {"cell": {"a": 9.406, "b": 5.771, "c": 9.996}, "sites": [["Cu", "2a", 0, 0, 0], ["Ag", "2b", 0.5, 0, 0.1647], ["Ag", "2b", 0.5, 0, 0.665], ["Ag", "4c", 0.2476, 0, 0.8341], ["Ag", "4c", 0.2514, 0, 0.3323], ["Ag", "4d", 0, 0.2493, 0.2532], ["Ag", "4e", 0.5, 0.2496, 0.9165], ["Ag", "8f", 0.2433, 0.2475, 0.0815], ["Ge", "2a", 0, 0, 0.5008]], "relaxed_in": "r²SCAN", "starting_structure": "a calculated one from the Alexandria database"}, "ground_state": {"method": "r²SCAN", "program": "our DFT code", "energy_above_hull_meV_per_atom": 59, "magnetic_order": "none"}, "notes_on_the_results": {"notes": ["Within 1.5 eV of the Fermi level the density of states, per eV and atom and averaged over about 0.1 eV, is highest (0.32) at −0.05 eV. Within 1.5 eV of the Fermi level it is lowest (0.21) at −0.75 eV.", "The rest of the states lies in shells that aren't named, such as most elements' outer s, or in no orbital, as between the atoms. At the Fermi level it is so large that the named shells are a poor description. Most metals' empty p shells aren't projected on, so their neighbours' counts and shares take in part of that weight."]}, "run_times": {"this_property": ["Our DFT code, r²SCAN single point with density of states (16 atoms, 196 k-points, 1,183-point k-mesh for the density of states): 2.6 min on 16 vCPUs (Intel Xeon)."]}}